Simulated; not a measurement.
{"formula": "Mg2Rh3Sb", "space_group": "Cmmm", "property": "orbital make-up of the electronic states", "method": {"name": "r²SCAN, with Löwdin's projections of the states", "program": "our DFT code", "known_error": "In our tests on 61 crystals, our DFT code and VASP agreed within 0.05 eV on a centre and 1 point on a share nine times in ten, but another choice of orbitals often changes a share by 10 to 60% of itself, and typically moves a centre by 0.1 eV, or by 0.3 for an early metal's d and 0.7 for a metal's p."}, "notes": ["Our DFT code projects the states on free atoms' orbitals, made orthogonal by Löwdin's method, and our own script averages over energy, so counts and shares are approximate.", "A shell's centre is the mean energy of the middle 80% of its filled states, over all its element's atoms, and its marks are the means around their 10% and 90% points. Its count includes its share of the bonds, so a formally empty shell has one too.", "Energies are from the Fermi level, and states are counted down to −12 eV, or −17 for Sb 5s and Sb 5p. A shell may have gaps between its marks, so its centre is a mean and needn't be a level. Weight in a distant band can pull a mark far out, and the centre too.", "Densities of states are of both spins, and are converged to about 5%, except beside narrow peaks and in dips. Those at the Fermi level are averaged over about 0.1 eV, so beside a steep edge they take in its tail.", "The rest of the states lies in shells that aren't named, such as most elements' outer s, or in no orbital, as between the atoms. Most metals' empty p shells aren't projected on, so their neighbours' counts and shares take in part of that weight.", "These states are calculated without spin–orbit coupling, which would split Sb 5p."], "structure": {"cell": {"a": 4.457, "b": 13.432, "c": 6.188}, "sites": [["Mg", "2a", 0, 0, 0], ["Mg", "2d", 0, 0, 0.5], ["Mg", "4i", 0, 0.3328, 0], ["Rh", "4l", 0, 0.5, 0.2486], ["Rh", "8n", 0, 0.1718, 0.2606], ["Sb", "4j", 0, 0.3425, 0.5]], "relaxed_in": "r²SCAN", "starting_structure": "a calculated one from the Alexandria database"}, "values": {"filled_shells": {"Rh 4d": {"electrons_per_atom": 8.7, "centre_eV": -2.74, "lower_mark_eV": -4.7, "upper_mark_eV": -1.4}, "Sb 5s": {"electrons_per_atom": 1.5, "centre_eV": -11.23, "lower_mark_eV": -12.5, "upper_mark_eV": -6.2}, "Sb 5p": {"electrons_per_atom": 3.4, "centre_eV": -5.27, "lower_mark_eV": -7.0, "upper_mark_eV": -1.8}}, "states_at_the_fermi_level_per_eV_per_atom": 0.4, "mean_states_per_eV_per_atom_in_ranges_from_the_fermi_level": {"−1.5 to 0 eV": 0.39, "−0.3 to 0 eV": 0.31, "0 to 0.3 eV": 0.39, "0 to 1.5 eV": 0.45}, "shares_at_the_fermi_level_percent": {"Rh 4d": 70, "Sb 5p": 15, "Sb 5s": 1, "the rest": 14}, "states_at_the_fermi_level_per_eV_per_atom_of_its_element": {"Rh 4d": 0.56, "Sb 5s": 0.029, "Sb 5p": 0.35}}, "ground_state": {"method": "r²SCAN", "program": "our DFT code", "energy_above_hull_meV_per_atom": 53, "magnetic_order": "none"}, "notes_on_the_results": {"notes": ["Within 1.5 eV of the Fermi level the density of states, per eV and atom and averaged over about 0.1 eV, is highest (1.26) at the lower end of that range. Within 1.5 eV of the Fermi level it is lowest (0.20) at −0.40 eV.", "The remaining notes are on the crystal's structure and ground state.", "The crystal lies 53 meV per atom above another structure of this formula, one from OQMD in space group P-3m1."]}, "run_times": {"this_property": ["Our DFT code, r²SCAN single point with density of states (12 atoms, 486 k-points, 2,816-point k-mesh for the density of states): 25 s on 16 vCPUs (AMD EPYC)."]}}